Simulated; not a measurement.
{"material": "A free film of tetragonal (P4₂/nmc) ZrO2 with (001) faces, 6 layers of cations thick, at -1.5% biaxial strain, bare", "series": ["A free film of tetragonal (P4₂/nmc) ZrO2 with (001) faces, 6 layers of cations thick, bare. What changes is the strain.", "A free film of a compound in the phase tetragonal (P4₂/nmc) with (001) faces, 6 layers of cations thick, at -1.5% biaxial strain, bare. What changes is the compound.", "A free film of ZrO2 with faces that come from the fluorite cube's {100}, 6 layers of cations thick, at -1.5% biaxial strain, bare. What changes is the phase and its face."], "method": "Plane-wave PAW DFT in VASP 6.6.1, with static nuclei and a 600 eV cutoff, on a neutral periodic film of Zr12O24 with 14 Å of vacuum and a dipole correction. It was cut from the crystal's r²SCAN+rVV10 structure (indexed on a cell of 3.595, 3.595 and 5.204 Å at 90.0°, 90.0° and 90.0°), with a face of 5.007 × 5.007 Å at 90.0°. Energies are on a 2×2 k-mesh that is shifted off Γ. Levels are on a 2×2 one with Γ, which can miss a band's edge, and so are HSE06's energies, as differences from r²SCAN+rVV10's. One-shot HSE06 is HSE06's energy and levels on r²SCAN+rVV10's orbitals, without self-consistency. There is no vibrational energy, substrate or electrode. The learned potential PET-MAD, with an electrostatic term of ours, relaxed 175 arrangements of a face on 1 cut between the layers of cations, with the inside held, and then 14 whole films. It also relaxed 8 starts made from the forms that like films take at another thickness or strain, in a smaller cell or in a like compound. With steps from PET-MAD, r²SCAN+rVV10 relaxed 1 structure. No larger cell was searched, and no other phase unless this film or a like one fell into it. Every atom was free, with no symmetry. The other functionals' values are single points on that structure and on its crystal's. By our own marks, a film keeps its phase if at most a twentieth of its middle layers' bonds break, as few are new, and as vectors they lie within 0.3 Å of the crystal's on average, and keep 40% of the differences between their lengths. A bond that moves by over 1.2 Å counts as broken.", "known_errors": ["r²SCAN+rVV10's bare surface energies, as means over Wulff shapes, against 17 measured on oxides, nearly all by calorimetry on powders: 28% off on average (our mark is 25%), and 7 are too large in size; the changes between them are 79% off (mark 50%), and 37 of 49 go the right way. This missed our marks. The measurements disagree too: monoclinic ZrO2 has 3.45 J/m² by its heat of solution (Radha et al., 2009), and 1.93 by that of adsorbing water (Drazin and Castro, 2015).", "r²SCAN+rVV10's shifts of the outer atoms, against 18 from diffraction on TiO2, Al2O3, MgO and ZnO: 64% off on average (our mark is 40%), and 12 are too large in size; 16 of 18 have the right sign. This missed our marks.", "The crystals' ionisation energies in HSE06, one-shot or self-consistent, against 9 from photoemission on oxides and GaN: 7% off on average (our mark is 10%), and 3 are too large in size; the changes between them are 71% off (mark 50%), and 24 of 27 go the right way. This missed our marks.", "A search with twice the effort, from another seed, found a lower form, by over 0.02 J/m², in 0 of 40 bare films that keep their phase. The largest gain was 0.00 J/m², or 0% of their mean surface energy.", "The records give the forms so found, but a film with no such start may have missed as much.", "In PBEsol, Quantum ESPRESSO's energies for each area differ from VASP's by 1.1% on average, in 82 of our bare films.", "On average over the 319 of our bare ZrO2 films that had both, one-shot HSE06 differs from self-consistent HSE06 by 0.2% in the energy for each area, +0.05 eV (+0.6%) in the ionisation energy and +0.12 eV (+2.4%) in the gap."], "thickness_at_the_crystal's_density_nm": 1.57, "r²SCAN+rVV10_phase": "Of the 48 bonds that its middle has as cut, it has broken 0, and it has made 0 new. As vectors they lie 0.05 Å from the crystal's, and have 116% of the differences between their lengths. The coordination there is 6.2. So it keeps its phase.", "energies": {"about": "The film's energy over that of its crystal under the same strain, for the area of its two faces, so it's their mean.", "surface_energy_J_per_m2": {"r²SCAN+rVV10": 1.628, "r²SCAN": 1.355, "PBEsol": 1.333, "LDA": 1.663, "one-shot HSE06": 1.246, "HSE06": 1.249, "spread_as_percent_of_the_main_value": 26}, "the_compound's_usual_phase": "monoclinic (P2₁/c)", "the_film's_energy_over_that_phase's_crystal_meV_per_cation": {"r²SCAN+rVV10": 514.0, "r²SCAN": 468.4, "PBEsol": 443.9, "LDA": 481.4, "one-shot HSE06": 442.2, "HSE06": 442.2}, "its_own_crystal's_part_of_that_meV_per_cation": {"r²SCAN+rVV10": 89.3, "r²SCAN": 115.0, "PBEsol": 96.3, "LDA": 47.6, "one-shot HSE06": 117.3, "HSE06": 116.4}}, "r²SCAN+rVV10_stress": {"about": "The film's stress beyond its crystal's, as the mean of its two faces. It's positive where a face would shrink, and x is along the cell's first axis.", "surface_stress_N_per_m": {"xx": 2.79, "yy": 2.79, "xy": -5.78}, "the_crystal's_own_GPa": {"xx": -9.18, "yy": -9.18, "xy": 0.04}}, "levels_eV": {"the_top's_vacuum_over_the_bottom's": {"r²SCAN+rVV10": 0.0, "r²SCAN": 0.0, "PBEsol": 0.0, "LDA": 0.0, "HSE06": 0.0}, "about_the_edges": "Against the vacuum beside each face. The film's own edges are its last filled and first empty levels, wherever in the film they lie. The crystal's edges are those of the bulk, placed by the mean potential at the middle layers' cations, so they leave out surface states and confinement.", "the_film's_own_edges": {"r²SCAN+rVV10": {"top": {"ionisation_energy": 7.8, "electron_affinity": 3.73}, "bottom": {"ionisation_energy": 7.8, "electron_affinity": 3.73}, "gap": 4.07}, "one-shot HSE06": {"top": {"ionisation_energy": 8.57, "electron_affinity": 3.28}, "bottom": {"ionisation_energy": 8.57, "electron_affinity": 3.28}, "gap": 5.29}, "HSE06": {"top": {"ionisation_energy": 8.54, "electron_affinity": 3.36}, "bottom": {"ionisation_energy": 8.54, "electron_affinity": 3.36}, "gap": 5.18}}, "the_crystal's_edges": {"r²SCAN+rVV10": {"top": {"ionisation_energy": 8.15, "electron_affinity": 3.45}, "bottom": {"ionisation_energy": 8.15, "electron_affinity": 3.45}, "gap": 4.7}, "one-shot HSE06": {"top": {"ionisation_energy": 8.86, "electron_affinity": 2.94}, "bottom": {"ionisation_energy": 8.86, "electron_affinity": 2.94}, "gap": 5.92}, "HSE06": {"top": {"ionisation_energy": 8.88, "electron_affinity": 3.05}, "bottom": {"ionisation_energy": 8.88, "electron_affinity": 3.05}, "gap": 5.84}}}, "r²SCAN+rVV10_structure": {"about": "Coordinations are Hoppe's effective ones, with their weighted bond lengths. An anion's charge is Bader's, with its hydrogens'. A face's anions are those down to 1.2 Å under its outer layer of cations.", "space_group_within_0.05_A": "Pm", "its_cut_leaves_two_like_faces": true, "the_crystal": {"coordination": 6.7, "bond_A": 2.141, "bader_charge_e": 2.68, "anions": ["8 O on 4 cations at 2.21 Å, -1.34 e"]}, "layers_of_cations_from_the_top": {"coordination": [4.6, 5.8, 6.3, 6.2, 5.8, 4.6], "bond_A": [2.043, 2.105, 2.124, 2.123, 2.105, 2.043], "bader_charge_e": [2.6, 2.67, 2.67, 2.67, 2.67, 2.6]}, "spacings_between_them_A": [2.669, 2.645, 2.636, 2.646, 2.669], "their_changes_from_the_crystal's_percent": [1.9, 0.9, 0.6, 1.0, 1.9], "each_face's_anions_and_any_foreign_ones_inside": {"top": ["2 O on 2 cations at 2.02 Å, -1.27 e", "2 O on 4 cations at 2.24 Å, -1.33 e"], "bottom": ["2 O on 2 cations at 2.02 Å, -1.27 e", "2 O on 4 cations at 2.24 Å, -1.33 e"]}, "cell_A": [[5.007, 0.0, 0.0], [0.0, 5.007, 0.0], [0.0, 0.0, 29.2]], "fractional_positions": {"O": "0.7362 0.2515 0.7601; 0.2362 0.7515 0.7601; 0.2362 0.2514 0.6942; 0.7362 0.7514 0.6942; 0.2363 0.7515 0.6698; 0.7363 0.2515 0.6698; 0.2380 0.2527 0.6009; 0.7380 0.7527 0.6009; 0.2384 0.7529 0.5802; 0.7384 0.2529 0.5802; 0.2395 0.2539 0.5099; 0.7395 0.7539 0.5099; 0.7402 0.2546 0.4902; 0.2402 0.7546 0.4901; 0.2453 0.2594 0.4198; 0.7453 0.7594 0.4198; 0.7463 0.2607 0.3991; 0.2463 0.7607 0.3991; 0.2483 0.2645 0.3302; 0.7483 0.7645 0.3302; 0.7485 0.2651 0.3058; 0.2485 0.7651 0.3058; 0.7491 0.7656 0.2399; 0.2491 0.2656 0.2399", "Zr": "0.9861 0.0014 0.7271; 0.4861 0.5014 0.7271; 0.4864 0.0011 0.6357; 0.9864 0.5011 0.6357; 0.4894 0.5037 0.5452; 0.9894 0.0037 0.5452; 0.9900 0.5039 0.4549; 0.4900 0.0039 0.4549; 0.9995 0.0138 0.3643; 0.4995 0.5138 0.3643; 0.4987 0.0152 0.2728; 0.9987 0.5152 0.2728"}}, "run_times": ["a crystal's r²SCAN+rVV10 relaxation in VASP, with steps from PET-MAD, 2 runs (12 atoms): 274 to 305 s each on 16 vCPUs (AMD EPYC).", "a crystal's r²SCAN+rVV10 relaxation in VASP, with steps from PET-MAD (12 atoms): 367 s on 8 vCPUs (AMD EPYC).", "a search of the faces with the learned potential PET-MAD, 2 runs (36 atoms): 74 to 99 s each on 16 vCPUs (AMD EPYC).", "a film's r²SCAN+rVV10 relaxation in VASP, with steps from PET-MAD (36 atoms): 1,297 s on 16 vCPUs (AMD EPYC).", "relaxations with the learned potential PET-MAD, 2 runs (36 atoms): 39 to 48 s each on 8 vCPUs (AMD EPYC, Intel Xeon).", "a film's single points in VASP, in r²SCAN+rVV10, r²SCAN, PBEsol and the LDA, with Bader's charges by critic2 (36 atoms): 734 s on 16 vCPUs (AMD EPYC).", "a film's one-shot HSE06 single point in VASP, after one in r²SCAN+rVV10 (36 atoms): 314 s on 16 vCPUs (Intel Xeon).", "a film's HSE06 single point in VASP, after one in r²SCAN+rVV10 (36 atoms): 2,034 s on 32 vCPUs (AMD EPYC).", "a crystal's single points in VASP, in r²SCAN+rVV10, r²SCAN, PBEsol and the LDA, with Bader's charges by critic2, 2 runs (12 atoms): 151 to 164 s each on 8 vCPUs (AMD EPYC).", "a crystal's one-shot HSE06 single point in VASP, after one in r²SCAN+rVV10, 4 runs (12 atoms): 97 to 197 s each on 8 vCPUs (AMD EPYC).", "a crystal's HSE06 single point in VASP, after one in r²SCAN+rVV10, 2 runs (12 atoms): 714 to 799 s each on 16 vCPUs (AMD EPYC).", "a crystal's single points in VASP, in r²SCAN+rVV10, r²SCAN, PBEsol and the LDA, with Bader's charges by critic2, 2 runs (12 atoms): 155 to 179 s each on 16 vCPUs (AMD EPYC).", "a crystal's HSE06 single point in VASP, after one in r²SCAN+rVV10, 2 runs (12 atoms): 952 to 1,148 s each on 32 vCPUs (AMD EPYC)."]}